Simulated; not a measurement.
{"formula": "SrAu2Se2", "space_group": "I4_1/amd", "property": "refractive index and optical absorption", "method": {"name": "r²SCAN+rVV10 by independent particles, moved to HSE06's gap, without excitons, local fields, phonons or spin–orbit coupling", "program": "dft", "known_error": "In our tests on 54 crystals with direct gaps over 1.2 eV, it missed the refractive index measured below the gap by 3% on average, while Abbe numbers were about a quarter too high, and absorption near the edge was often only half the measured."}, "notes": ["If p, d or f levels of Au form a band edge, spin–orbit coupling mixes them, which can brighten a weak or forbidden transition, though not one that parity forbids, and can shrink the spread between polarisations.", "The onsets share the error of HSE06's gap. In our tests on 150 semiconductors to which it gave 1 to 4 eV, HSE06 missed the measured gap by 0.3 eV on average, and was up to about 1 eV too narrow in ionic ones.", "Coordinates of k are in the reciprocal axes of the conventional cell.", "The remaining notes are on the crystal's structure and ground state.", "The gap in r²SCAN+rVV10 is typically 20 to 30% too narrow, by our tests.", "With spin–orbit coupling a gap in r²SCAN+rVV10 is usually too narrow, so it needn't be nearer the real one than the gap without."], "caution": "Some of these results are doubtful; see the notes after them.", "structure": {"origin_choice": 2, "cell": {"a": 6.272, "c": 13.273}, "sites": [["Sr", "4a", 0, 0.75, 0.125], ["Au", "8d", 0, 0, 0.5], ["Se", "8e", 0, 0.25, 0.1098]], "relaxed_in": "r²SCAN+rVV10", "starting_structure": "a calculated one, made by putting other elements into a structure from the Materials Project or the Crystallography Open Database and relaxing it with the learned potential PET-OMat"}, "values": {"refractive_index_at_long_wavelengths": 2.62, "electronic_permittivity": 6.88, "refractive_index_at_589_nm": 2.85, "refractive_index_at_589_nm_by_polarisation": {"across c": 2.81, "along c": 2.93}, "birefringence_at_long_wavelengths": 0.114, "birefringence_at_589_nm": 0.124, "abbe_number": null, "onset_of_direct_absorption_at_1_per_μm_eV": 2.56, "onset_above_band_gap_eV": 0.29, "onset_of_direct_absorption_at_10_per_μm_eV": 3.03, "direct_absorption_at_589_nm_per_μm": 0, "efficiency_of_an_ideal_solar_cell_0.5_μm_thick_by_direct_absorption_percent": 9.9}, "ground_state": {"method": "r²SCAN+rVV10", "program": "dft", "energy_above_hull_meV_per_atom": 64, "magnetic_order": "none"}, "notes_on_the_results": {"notes": ["Every transition is moved up by 0.61 eV, which makes the least direct gap 2.50 eV, as in HSE06. The band gap in HSE06 is 2.27 eV, and without phonons nothing is absorbed between the two.", "The transition across r²SCAN+rVV10's least direct gap, at the zone-boundary point k = (0, 0, 1), is weak: its Kane energy 2|p|²/m is 0.94 eV, as a mean over polarisations (0.00 across c and 2.8 along c). Several states lie at each end, and the Kane energy is summed over those at one end. The first transition at that point whose mean Kane energy is 1 eV or more lies 1.15 eV higher.", "Some polarisation reaches 1 per μm at 2.51 eV, and at 2.69 eV all of them do, a spread of 0.19 eV. By axis, it is first reached at 2.69 eV across c and 2.51 eV along c.", "Up to 10 eV, the mean ε₂, smoothed, has a peak of 13 at 4.6 eV.", "The mean index rises by 0.2777 from 656 to 486 nm, for an Abbe number of 6.7, which doesn't count, since the crystal absorbs at or near those wavelengths.", "Sunlight (AM1.5G) offers 9.4 mA/cm² above the band gap of 2.27 eV, of which a film 500 nm thick on a mirror, with no reflection at its front, absorbs 5.5 by direct transitions. With only the radiative loss of a perfect absorber with that gap, a film's efficiency would be 9.9%.", "Spin–orbit coupling, which is left out, narrows the least direct gap by 0.27 eV, and may move the onsets by as much."]}, "run_times": {"this_property": ["HSE06 single point with band energies (10 atoms, 32 k-points, bands at 1 k-point): 25 s on 16 vCPUs (AMD EPYC).", "r²SCAN+rVV10 single point with independent-particle optics, 2 runs (10 atoms, 75 k-points): 21 s (1 k-point for the optics, 29 empty bands) and 3.1 min (58 empty bands) on 4 vCPUs (AMD EPYC).", "Together these used 20 vCPU-minutes."]}}